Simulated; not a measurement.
{"material": "amorphous Si₇₉Al₂₁ oxynitride with 21% N", "nominal_atomic_percent": {"Al": 7.74, "N": 13.26, "O": 49.9, "Si": 29.1}, "how_its_cells_were_made": "The learned potential PET-MAD-S 1.6 cooled 6 melts of about 100 atoms (starting temperature 3900 to 4400 K) at 86 to 96 K/ps, with its pressure corrected to DFT's, to 45% of their starting temperature, and then to 300 K in a few ps. VASP, in r²SCAN+rVV10 without spin, then relaxed each glass's atoms and volume at 0 K. Springs kept the hot anions from pairing. So fast a quench leaves more disorder than a real glass has, and the composition may really crystallise or unmix.", "cell": "Number 4 of 6. One cell's values scatter about the glass's.", "atoms_in_the_cell": {"Al": 8, "N": 14, "O": 51, "Si": 30}, "structure": {"method": "A learned potential's quench, last relaxed in r²SCAN+rVV10 by our DFT code.", "cubic_cell_side_angstrom": 10.942, "positions_angstrom": {"Al": [[3.72, 10.93, 0.05], [6.74, 8.15, 8.46], [8.64, 3.51, 6.01], [5.39, 4.66, 10.2], [3.6, 1.99, 6.76], [1.42, 0.92, 7.54], [10.32, 2.1, 4.02], [4.2, 4.51, 2.51]], "N": [[0.87, 5.4, 5.63], [2.98, 1.02, 3.59], [4.62, 9.98, 9.73], [9.1, 6.52, 4.99], [3.15, 7.8, 2.43], [8.55, 1.43, 3.6], [5.68, 8.41, 0.86], [1.22, 10.23, 2.89], [3.07, 3.22, 1.75], [0.4, 5.62, 3.22], [4.73, 5.74, 1.11], [8.39, 4.71, 7.3], [4.91, 9.69, 3.41], [10.6, 3.7, 8.5]], "O": [[5.54, 4.12, 3.52], [2.4, 0.83, 6.09], [1.59, 3.31, 4.1], [5.46, 7.47, 9.28], [6.02, 5.19, 5.98], [6.03, 5.12, 8.65], [1.88, 5.82, 1.01], [1.96, 9.5, 5.21], [0.59, 0.42, 0.19], [8.54, 2.23, 9.53], [10.07, 6.17, 0.95], [2.62, 9.82, 0.76], [6.22, 9.69, 7.57], [9.75, 10.82, 1.82], [7.29, 7.07, 7.14], [10.81, 1.07, 8.57], [7.81, 9.01, 5.56], [3.2, 5.32, 3.73], [0.7, 8.02, 1.58], [4.42, 3.11, 5.78], [2.14, 2.54, 7.85], [8.82, 3.88, 0.73], [4.93, 0.2, 1.47], [10.71, 6.24, 7.97], [1.85, 10.69, 8.76], [3.74, 9.38, 7.18], [5.73, 7.17, 3.18], [6.95, 0.53, 5.75], [3.91, 7.77, 5.13], [7.33, 10.21, 2.23], [8.65, 10.52, 7.65], [7.41, 6.19, 1.06], [6.45, 3.44, 10.79], [9.66, 8.28, 7.14], [7.06, 3.0, 5.23], [0.3, 0.87, 4.85], [3.33, 7.56, 10.62], [0.56, 1.84, 2.42], [8.14, 8.56, 9.33], [4.61, 0.93, 7.69], [3.83, 4.02, 10.1], [7.8, 1.45, 0.93], [3.21, 1.53, 10.6], [9.18, 2.09, 6.84], [10.5, 9.56, 9.43], [9.8, 3.79, 4.67], [8.81, 5.63, 9.73], [5.74, 1.34, 3.65], [2.01, 5.09, 8.15], [1.98, 7.48, 6.97], [1.45, 3.38, 10.34]], "Si": [[9.63, 5.11, 8.41], [10.34, 5.52, 4.64], [3.24, 6.71, 1.04], [1.71, 4.98, 4.18], [2.93, 3.04, 0.04], [6.86, 5.43, 7.35], [1.7, 0.04, 4.52], [8.33, 0.54, 2.15], [4.38, 8.06, 3.61], [1.37, 3.73, 8.76], [7.87, 2.76, 0.0], [0.52, 10.81, 9.65], [1.17, 6.09, 7.15], [5.61, 3.92, 5.09], [7.12, 1.5, 4.48], [0.35, 0.26, 1.81], [8.75, 5.48, 0.4], [0.5, 6.41, 1.72], [9.65, 2.28, 8.37], [4.68, 10.33, 8.08], [4.49, 0.41, 3.17], [4.7, 8.4, 10.33], [5.83, 9.74, 1.91], [6.01, 6.84, 1.58], [2.87, 8.53, 6.13], [2.17, 2.38, 2.9], [1.96, 8.99, 1.98], [9.29, 9.2, 8.43], [8.6, 7.64, 6.05], [7.47, 10.23, 6.57]]}}, "density": {"method": "The volume that VASP's r²SCAN+rVV10 gave after the learned potential's quench.", "known_error": "It was 4% from the measured density (root mean square) in 45 oxide glasses and dense films.", "g_per_cm3": 2.62}, "thermal_conductivity": {"method": "Calculated by the harmonic theory of Allen and Feldman, in r²SCAN+rVV10 without spin, by our plane-wave PAW DFT code. That relaxed the cell's atoms again at its volume, to 0.003 eV/Å, and found its force constants by perturbation theory, at 500 eV and Γ. They were interpolated to 4×4×4 wavevectors, with the long-ranged forces of the Born charges. A mode's diffusivity sums its couplings to the others by the heat flux, and we gave that sum's delta function a Gaussian's standard deviation of 1.5 meV, which is four spacings of the lower half of the modes. The modes have Bose–Einstein statistics, and the structure is frozen at every temperature. Anharmonicity, the long free paths of sound waves, any electrons' heat and a film's interfaces are left out.", "known_error": "It usually reads low, and it failed its check on films. For about 55 bulk oxide glasses at room temperature, it gave a median 0.8 of the measured value, and 0.65 to 1.1 for eight in ten. About a quarter of those were measured as diffusivities, which we multiplied by our own heat capacities. For 19 oxide and nitride films the median was 0.8 too, but that range was 0.5 to 1.6, and it predicted the changes between one laboratory's films no better than assuming none. In–Zn and In–Ga–Zn oxides read 0.45 to 0.75, and no oxide of Hf or Zr could be checked. Other temperatures are nearly unchecked, and the cold values can be much lower still, as Si₃N₄'s was at 100 K.", "at_300_k_w_per_m_k": 1.02, "along_x_y_and_z_at_300_k_w_per_m_k": [1.05, 1.06, 0.959], "by_temperature_w_per_m_k": {"100 K": 0.444, "150 K": 0.663, "200 K": 0.821, "250 K": 0.937, "300 K": 1.02, "400 K": 1.14, "500 K": 1.21, "600 K": 1.26}}, "dielectric_response": {"method": "Perturbation theory in r²SCAN+rVV10 by our DFT code, on a shifted 2×2×2 mesh, with the ions' part from the harmonic modes at Γ. One soft mode can dominate that part in a cell.", "known_error": "These weren't themselves checked against measurements. In 356 oxide cells both constants were a median 2% above those of a method in VASP, whose static constant erred by about 25% against measured oxides. That one was 1.6 to 1.8 times too high for five of nine films with much La or Zr, and only 0.4 to 0.6 of the four highest measured constants, those of Nb₂O₅, SrTa₂O₆, LaLuO₃ and a bismuth borate.", "electronic_dielectric_constant": 2.65, "static_dielectric_constant": 5.59, "mean_born_charges_e": {"Al": 2.73, "N": -2.06, "O": -1.75, "Si": 3.21}}, "run_times": ["r²SCAN+rVV10 relaxation, perturbation theory with a field and Allen–Feldman sums in our DFT code (103 atoms): 403 s on 16 vCPUs (AMD EPYC)."]}